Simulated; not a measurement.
{"formula": "KPbPu2Cl8", "space_group": "Pmmm", "property": "relaxed structure and formation energy", "method": {"name": "r²SCAN+rVV10", "program": "dft", "known_error": "On compounds of Pa to Cm in our tests, with or without rVV10, it missed over 50 measured formation enthalpies by 0.07 to 0.08 eV per atom and 147 volumes by 2.2% on average."}, "notes": ["A learned potential took the relaxation's first steps, and DFT finished it. No distortion of lower symmetry was looked for, except any that an order of spins or orbitals brings, so the crystal may be unstable against one.", "The values with spin–orbit coupling rest on a further run, with no atom moved and the spins started along c. All the others leave it out. With Pa to Cm we haven't tested the coupling's effect on the formation energy against measurement, and it can differ much between functionals and between programs.", "The hull is built from a list of measured and predicted phases of these elements, in the same method. Most of those were relaxed by a learned potential and then loosely by DFT, which in a few left the potential's cell as it was.", "In our tests the cohesive energies of Th to Cm missed by up to 1 eV per atom.", "Without spin–orbit coupling, which lowers free atoms of Tl, Pb, Bi and Po, the cohesive energy is too high.", "The density takes Pu's mass number as 244.", "The states at the Fermi level are averaged over about 0.1 eV.", "A label such as Cl1 counts that element's sites, in the structure's order.", "The formation energy is relative to bcc K, fcc Pb, distorted δ-Pu (not its usual form, antiferromagnetic in r²SCAN+rVV10, unlike the real metal) and Cl₂ molecules.", "Our list of phases has no other structure of this formula, so none was compared.", "A partly filled 5f shell has several states in r²SCAN, and a calculation can end in one that is up to 0.1 eV per atom above the lowest, with another gap and another ranking of the magnetic orders. In our tests, r²SCAN's volumes for metals with moments on plutonium ran from 6% too small to 10% too large.", "The moments on plutonium are the spins alone, without the orbital moment, which opposes the spin and is usually as large or larger. The real moments on plutonium, and their order, may be quite different, and in many such metals they vanish. With five 5f electrons plutonium's real moment is about 1 μB at most, and with six it is zero, so a larger spin here doesn't mean a larger real moment.", "Plutonium has no stable isotope, so this crystal is radioactive.", "Without a U, r²SCAN+rVV10 can turn an insulating oxide or halide with moments into a metal.", "r²SCAN+rVV10 can give a metal moments that are too large, or that the real one lacks, and can choose the wrong order."], "caution": "Some of these results are doubtful; see the notes after them.", "structure": {"cell": {"a": 4.892, "b": 7.007, "c": 9.598}, "sites": [["K", "1a", 0, 0, 0], ["Pb", "1c", 0, 0, 0.5], ["Pu", "2t", 0.5, 0.5, 0.2442], ["Cl", "2o", 0.5, 0.2665, 0], ["Cl", "2p", 0.5, 0.2562, 0.5], ["Cl", "4u", 0, 0.2648, 0.2583]], "relaxed_in": "r²SCAN+rVV10", "before_relaxation": {"source": "a calculated one from the Alexandria database", "space_group": "P2/m", "cell": {"a": 6.678, "b": 8.726, "c": 6.9, "beta": 91.06}, "sites": [["K", "1a", 0, 0, 0], ["Pb", "1b", 0, 0.5, 0], ["Pu", "2l", 0.5, 0.2498, 0.5], ["Cl", "2m", 0.2855, 0, 0.6428], ["Cl", "2n", 0.2797, 0.5, 0.6575], ["Cl", "4o", 0.2455, 0.2649, 0.1792]]}}, "values": {"formation_energy_eV_per_atom": -2.198, "energy_above_hull_meV_per_atom": 62, "cohesive_energy_eV_per_atom": 4.03, "band_gap_eV": 0.0, "states_at_fermi_level_per_eV_per_atom": 0.68, "unenhanced_sommerfeld_coefficient_mJ_per_K2_per_mol_of_atoms": 1.6, "density_g_per_cm3": 5.14, "volume_Å3_per_atom": 27.41, "magnetic_order": "ferromagnetic", "kind_of_order_is_decided_in_this_method": false, "net_moment_μB_per_formula_unit": 11.0, "formation_energy_with_spin_orbit_eV_per_atom": -2.129, "band_gap_with_spin_orbit_eV": 0.0, "states_at_fermi_level_with_spin_orbit_per_eV_per_atom": 0.8, "dimensions_of_bonding": 3, "is_polar": false, "nearest_neighbours_Å": {"Pu–Cl": 2.86, "Pb–Cl": 2.97, "K–Cl": 3.08}, "neighbours": {"K": "8 Cl (4 at 3.08 and 4 at 3.10 Å) [KCl₈ cube]", "Pb": "8 Cl (4 at 2.97 and 4 at 3.03 Å) [PbCl₈ cube]", "Pu": "8 Cl (2 at 2.86, 4 at 2.95 and 2 at 2.99 Å) [PuCl₈ cube]", "Cl1": "2 Pu at 2.86 Å and 2 K at 3.08 Å", "Cl2": "2 Pu at 2.99 Å and 2 Pb at 3.03 Å", "Cl3": "2 Pu at 2.95 Å, 1 Pb at 2.97 Å and 1 K at 3.10 Å"}, "lowest_mixture_of_other_formulas": [{"formula": "PuCl3", "space_group": "P6_3/m", "share_of_atoms": 0.5, "formation_energy_eV_per_atom": -2.514, "structure_is_from": "the Materials Project"}, {"formula": "K2PuCl5", "space_group": "Pnma", "share_of_atoms": 0.333, "formation_energy_eV_per_atom": -2.459, "structure_is_from": "the Materials Project"}, {"formula": "PbCl2", "space_group": "Pnma", "share_of_atoms": 0.125, "formation_energy_eV_per_atom": -1.464, "structure_is_from": "the Materials Project"}, {"formula": "Pb", "share_of_atoms": 0.042}], "energy_above_that_mixture_meV_per_atom": 62}, "notes_on_the_results": {"notes": ["The crystal's relaxation moved far from the starting structure.", "The crystal's relaxation began in space group P2/m with 12 atoms in the primitive cell, and ended within 0.03 Å of the higher symmetry of space group Pmmm.", "Through its 8 Cl, Pb shares edges with 2 Pb and 8 Pu. Through its 8 Cl, Pu shares edges with 4 Pb and 4 Pu. That count leaves out K.", "The magnetic order is undecided, since the lowest states are too close to rank with confidence.", "Any gap is under 0.05 eV. Its Fermi level lies about 0.1 eV below a gap of about 0.3 eV, with 1 hole between them for every 12 atoms. DFT can miss strong correlation in the 5f bands of plutonium, so the real states at the Fermi level may be quite different."]}, "run_times": {"relaxation_and_ground_state": ["The learned potential PET-OMat, first guess at the structure, which DFT may not use (12 atoms): 9 s on 4 vCPUs (Intel Xeon).", "r²SCAN+rVV10 single point (12 atoms, 24 k-points, spin-polarised): 2.8 min on 4 vCPUs (Intel Xeon).", "r²SCAN+rVV10 single point, 28 runs (spin-polarised, light settings): from 20 s (24 atoms, 45 k-points) to 3.4 min (24 atoms, 48 k-points) on 16 vCPUs, summing to 26 min.", "r²SCAN+rVV10 relaxation, 12 runs (spin-polarised): from 2.3 min (24 atoms, 72 k-points, 2 steps) to 17 min (12 atoms, 96 k-points, 21 steps) on 16 vCPUs (Intel Xeon), summing to 66 min.", "r²SCAN+rVV10 single point with band energies, 3 runs (12 atoms, 288 k-points, spin-polarised): from 95 s (bands at 9 k-points) to 2.7 min (bands at 228 k-points) on 16 vCPUs (Intel Xeon), summing to 6.3 min.", "r²SCAN+rVV10 single point with density of states (12 atoms, 72 k-points, 576-point k-mesh for the density of states, spin-polarised): 64 s on 16 vCPUs (Intel Xeon).", "r²SCAN+rVV10+SOC single point with density of states (12 atoms, 72 k-points, 576-point k-mesh for the density of states): 8.3 min on 16 vCPUs (Intel Xeon).", "Together these used 29 vCPU-hours."]}}